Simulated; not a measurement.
{"material": "amorphous Sn₅₆Al₃₉In₅ oxide", "nominal_atomic_percent": {"Al": 14.03, "In": 1.8, "O": 64.03, "Sn": 20.14}, "how_its_cells_were_made": "The learned potential PET-MAD-S 1.6 cooled 6 melts of about 100 atoms (starting temperature 3300 to 3700 K) at 74 to 82 K/ps, with its pressure corrected to DFT's, to 45% of their starting temperature, and then to 300 K in a few ps. VASP, in r²SCAN+rVV10 without spin, then relaxed each glass's atoms and volume at 0 K. Springs kept the hot anions from pairing. So fast a quench leaves more disorder than a real glass has, and the composition may really crystallise or unmix.", "cells": 6, "density": {"method": "The volume that VASP's r²SCAN+rVV10 gave after the learned potential's quench.", "known_error": "It was 4% from the measured density (root mean square) in 45 oxide glasses and dense films.", "g_per_cm3": 5.6}, "thermal_conductivity": {"method": "Calculated by the harmonic theory of Allen and Feldman, in r²SCAN+rVV10 without spin, by our plane-wave PAW DFT code. That relaxed each cell's atoms again at its volume, to 0.003 eV/Å, and found its force constants by perturbation theory, at 500 eV and Γ. They were interpolated to 4×4×4 wavevectors, with the long-ranged forces of the Born charges. A mode's diffusivity sums its couplings to the others by the heat flux, and we gave that sum's delta function a Gaussian's standard deviation of 1.3 meV, which is four spacings of the lower half of the modes. The modes have Bose–Einstein statistics, and the structure is frozen at every temperature. Anharmonicity, the long free paths of sound waves, any electrons' heat and a film's interfaces are left out.", "known_error": "It usually reads low, and it failed its check on films. For about 55 bulk oxide glasses at room temperature, it gave a median 0.8 of the measured value, and 0.65 to 1.1 for eight in ten. About a quarter of those were measured as diffusivities, which we multiplied by our own heat capacities. For 19 oxide and nitride films the median was 0.8 too, but that range was 0.5 to 1.6, and it predicted the changes between one laboratory's films no better than assuming none. In–Zn and In–Ga–Zn oxides read 0.45 to 0.75, and no oxide of Hf or Zr could be checked. Other temperatures are nearly unchecked, and the cold values can be much lower still, as Si₃N₄'s was at 100 K.", "numerical_tests": "In tests on three to fourteen oxide cells each, other k-points, a higher cutoff or HSE06 moved the value at 300 K by under 2%. Twice the atoms moved Al₂O₃'s by 2%, and SiO₂'s by −1 ± 8%. VASP's force constants, with our own sum, agreed within 3% in two cells.", "at_300_k_w_per_m_k": 0.869, "its_standard_error_over_the_cells": 0.02, "by_cell_at_300_k_w_per_m_k": {"1": 0.938, "2": 0.875, "3": 0.83, "4": 0.796, "5": 0.863, "6": 0.91}, "thermal_diffusivity_at_300_k_mm2_per_s": 0.348, "by_temperature_w_per_m_k": {"100 K": 0.411, "150 K": 0.581, "200 K": 0.708, "250 K": 0.801, "300 K": 0.869, "400 K": 0.954, "500 K": 1.0, "600 K": 1.03}}, "minimum_thermal_conductivity": {"method": "Cahill and Pohl's formula, for comparison, with the speeds of sound from Voigt's averages of VASP's r²SCAN+rVV10 elastic constants. For those a learned potential proposed how the ions follow a strain.", "known_error": "For about 75 oxides and nitrides, the value at 300 K was a median 1.0 times the measured one, and 0.7 to 1.6 for eight in ten. Such cells' Young's moduli average about a fifth under the measured ones, so the speeds are probably a tenth low.", "longitudinal_and_transverse_speeds_km_per_s": [5.95, 3.2], "at_300_k_w_per_m_k": 1.1, "at_high_temperature_w_per_m_k": 1.3}, "thermodynamics": {"method": "Our harmonic sums over the same r²SCAN+rVV10 modes of our DFT code, at constant volume.", "known_error": "They weren't checked against measurements. They leave out anharmonicity, expansion, the glass transition and the configurational entropy.", "heat_capacity_j_per_g_k": {"100 K": 0.163, "150 K": 0.258, "200 K": 0.337, "250 K": 0.399, "300 K": 0.446, "400 K": 0.507, "500 K": 0.543, "600 K": 0.565}, "vibrational_entropy_at_300_k_j_per_k_and_mole_of_atoms": 17.1, "zero_point_energy_mev_per_atom": 76.5}, "vibrations": {"method": "Our sums over the same harmonic r²SCAN+rVV10 modes and Allen–Feldman diffusivities of our DFT code, with the cells pooled. A participation ratio is 1 where all atoms share a mode's energy equally.", "known_error": "They weren't checked against measurements. In four cells of various glasses, VASP's wavenumbers agreed within about 5 cm⁻¹ (root mean square). So small a cell describes the lowest band poorly, and overstates a localised mode's participation ratio.", "columns": ["per cent of the modes", "their mean diffusivity in mm²/s", "per cent of the conductivity at 300 K", "their mean participation ratio at Γ", "per cent of the infrared intensity at Γ, by the Born charges of every cell"], "by_wavenumber_per_cm": {"0 to 50": [0.7, 1.495, 4.5, 0.05, 0.1], "50 to 100": [5.2, 0.588, 12.2, 0.21, 0.8], "100 to 150": [8.0, 0.458, 14.2, 0.26, 1.4], "150 to 200": [8.2, 0.414, 12.8, 0.33, 3.2], "200 to 250": [8.0, 0.357, 10.5, 0.41, 4.3], "250 to 300": [7.6, 0.316, 8.3, 0.4, 6.3], "300 to 350": [6.9, 0.294, 6.7, 0.39, 7.1], "350 to 400": [6.7, 0.276, 5.8, 0.39, 7.1], "400 to 450": [6.3, 0.259, 4.7, 0.36, 7.2], "450 to 500": [6.7, 0.273, 4.8, 0.34, 9.5], "500 to 550": [6.7, 0.28, 4.6, 0.32, 10.8], "550 to 600": [5.8, 0.25, 3.2, 0.29, 9.3], "600 to 650": [5.0, 0.243, 2.5, 0.28, 8.7], "650 to 700": [4.7, 0.228, 1.9, 0.22, 7.2], "700 to 750": [4.5, 0.204, 1.5, 0.21, 6.1], "750 to 800": [3.9, 0.178, 1.0, 0.16, 4.7], "800 to 850": [3.0, 0.155, 0.6, 0.11, 3.2], "850 to 900": [1.6, 0.102, 0.2, 0.07, 2.0], "900 to 950": [0.5, 0.053, 0.0, 0.03, 0.8], "950 to 1000": [0.1, 0.008, 0.0, 0.02, 0.1]}}, "dielectric_response": {"method": "Perturbation theory in r²SCAN+rVV10 by our DFT code, on a shifted 2×2×2 mesh, with the ions' part from the harmonic modes at Γ. One soft mode can dominate that part in a cell, so these are medians over every cell.", "known_error": "These weren't themselves checked against measurements. In 356 oxide cells both constants were a median 2% above those of a method in VASP, whose static constant erred by about 25% against measured oxides. That one was 1.6 to 1.8 times too high for five of nine films with much La or Zr, and only 0.4 to 0.6 of the four highest measured constants, those of Nb₂O₅, SrTa₂O₆, LaLuO₃ and a bismuth borate.", "electronic_dielectric_constant": 3.8, "static_dielectric_constant": 13.1, "mean_born_charges_e": {"Al": 2.93, "In": 3.32, "O": -2.01, "Sn": 4.04}}, "run_times": ["r²SCAN+rVV10 relaxation, perturbation theory with a field and Allen–Feldman sums in our DFT code, 6 runs (100 to 103 atoms): 453 to 539 s each on 16 vCPUs (AMD EPYC)."]}